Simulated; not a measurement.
{"formula": "CdSb2F8", "space_group": "C2/m", "property": "orbital make-up of the electronic states", "method": {"name": "r²SCAN+rVV10, with Löwdin's projections of the states", "program": "our DFT code", "known_error": "In our tests on 61 crystals, our DFT code and VASP agreed within 0.05 eV on a centre and 1 point on a share nine times in ten, but another choice of orbitals often changes a share by 10 to 60% of itself, and typically moves a centre by 0.1 eV, or by 0.3 for an early metal's d and 0.7 for a metal's p."}, "notes": ["Our DFT code projects the states on free atoms' orbitals, made orthogonal by Löwdin's method, and our own script averages over energy, so counts and shares are approximate.", "A shell's centre is the mean energy of the middle 80% of its filled states, over all its element's atoms, and its marks are the means around their 10% and 90% points. Its count includes its share of the bonds, so a formally empty shell has one too.", "What a shell has below the lowest energy that is counted, as in the 2s bands of N, O and F, is left out, so its count can be short.", "In our tests against measurement (in arXiv:1505.05245 and arXiv:2007.11150), r²SCAN put the d states of Zn and Cd 1.6 to 3.2 eV too high.", "Energies are from the valence-band top, and states are counted down to −12 eV, or −17 for Cd 4d and Sb 5s. A shell may have gaps between its marks, so its centre is a mean and needn't be a level. Weight in a distant band can pull a mark far out, and the centre too.", "The shares of the highest filled and the lowest empty state are means over any states that are degenerate with them. Those within 0.3 eV can differ, since a flatter band nearby can outweigh that state.", "These states are calculated without spin–orbit coupling, which would split Sb 5p.", "The remaining notes are on the crystal's structure and ground state.", "The gap of a halide in r²SCAN+rVV10 is typically 25 to 35% too narrow, by our tests."], "caution": "Some of these results are doubtful; see the notes after them.", "values": {"filled_shells": {"Cd 4d": {"electrons_per_atom": 9.9, "centre_eV": -5.99, "lower_mark_eV": -6.7, "upper_mark_eV": -3.4}, "Sb 5s": {"electrons_per_atom": 1.7, "centre_eV": -4.94, "lower_mark_eV": -8.7, "upper_mark_eV": -0.2}, "Sb 5p": {"electrons_per_atom": 1.1, "centre_eV": -3.81, "lower_mark_eV": -5.7, "upper_mark_eV": -0.3}, "F 2p": {"electrons_per_atom": 5.6, "centre_eV": -3.41, "lower_mark_eV": -5.9, "upper_mark_eV": -2.0}}, "shares_within_0.3_eV_of_the_valence_band_top_percent": {"F 2p": 48, "Sb 5s": 35, "Sb 5p": 14, "Cd 4d": 2, "the rest": 2}, "shares_within_0.3_eV_of_the_conduction_band_bottom_percent": {"Sb 5p": 43, "F 2p": 10, "the rest": 46}, "shares_of_the_highest_filled_state_percent": {"F 2p": 47, "Sb 5s": 35, "Sb 5p": 14, "Cd 4d": 2, "the rest": 2}, "shares_of_the_lowest_empty_state_percent": {"Sb 5p": 42, "F 2p": 11, "the rest": 47}}, "structure": {"cell": {"a": 9.566, "b": 7.117, "c": 5.14, "beta": 107.09}, "sites": [["Cd", "2a", 0, 0, 0], ["Sb", "4i", 0.3381, 0, 0.6808], ["F", "4i", 0.1358, 0, 0.7032], ["F", "4i", 0.3892, 0, 0.0824], ["F", "8j", 0.1569, 0.2077, 0.2398]], "relaxed_in": "r²SCAN+rVV10", "starting_structure": "a calculated one from the Alexandria database"}, "ground_state": {"method": "r²SCAN+rVV10", "program": "our DFT code", "energy_above_hull_meV_per_atom": 24, "magnetic_order": "none"}, "notes_on_the_results": {"notes": ["The rest of the states lies in shells that aren't named, such as most elements' outer s, or in no orbital, as between the atoms. At the conduction-band bottom it is so large that the named shells are a poor description. Most metals' empty p shells aren't projected on, so their neighbours' counts and shares take in part of that weight."]}, "run_times": {"this_property": ["Our DFT code, r²SCAN+rVV10 single point with density of states (11 atoms, 5×5×5 k-mesh, 1,100-point k-mesh for the density of states): 29 s on 16 vCPUs (Intel Xeon)."]}}